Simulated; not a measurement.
{"formula": "Ba2MgP2", "space_group": "Ibam", "property": "Seebeck coefficient against doping and temperature", "of": {"carriers": "electrons"}, "method": {"name": "Boltzmann equation at a constant relaxation time, on HSE06's bands with spin–orbit coupling, as our own script fitted them to its levels and r²SCAN's", "program": "The DFT code and BoltzTraP2 26.3.1", "known_error": "In our tests on 16 doped crystals with gaps under 1 eV in r²SCAN, it missed 66 measured coefficients by 20 μV/K in the median, and nine in ten by under 70."}, "notes": ["Each mass is that of one parabolic band with as many electrons and the same conductivity or Seebeck coefficient.", "The values without an axis are for grains of all orientations side by side.", "While one sign of carrier conducts, the coefficient depends on how the relaxation time changes with energy, and not on its length. The second set of values has scattering in proportion to the density of states, which in doped crystals missed measurements by more, nearly always falling short, and sometimes had the wrong sign.", "Doping only moves the Fermi level in the static crystal's bands, which is crude at 10²¹ per cm³. Phonon drag and polarons are left out, and whether the crystal can be so doped or so heated isn't calculated."], "caution": "The crystal's structure or ground state is in some doubt; see the notes after the results.", "structure": {"cell": {"a": 7.023, "b": 13.079, "c": 6.462}, "sites": [["Ba", "8j", 0.1725, 0.3564, 0], ["Mg", "4a", 0, 0, 0.25], ["P", "8j", 0.2095, 0.1078, 0]], "relaxed_in": "r²SCAN+rVV10", "starting_structure": "a calculated one from the Alexandria database"}, "values": {"net_doping_per_cm3": [1e+18, 1e+19, 1e+20, 1e+21], "seebeck_coefficient_microvolt_per_K": {"300 K": [-384, -196, -59, -39], "600 K": [-479, -284, -121, -72], "900 K": [-550, -355, -185, -100]}, "seebeck_coefficient_with_scattering_by_density_of_states_microvolt_per_K": {"300 K": [-337, -153, -30, -15], "600 K": [-422, -228, -59, -11], "900 K": [-472, -276, -94, -11]}, "seebeck_coefficient_by_axis_microvolt_per_K": {"a": {"300 K": [-386, -198, -63, -46], "600 K": [-485, -291, -133, -91], "900 K": [-568, -374, -207, -128]}, "b": {"300 K": [-387, -198, -63, -41], "600 K": [-488, -295, -142, -78], "900 K": [-576, -382, -216, -106]}, "c": {"300 K": [-383, -195, -56, -30], "600 K": [-472, -277, -107, -52], "900 K": [-530, -334, -157, -70]}}, "conductivity_over_relaxation_time_1e18_per_ohm_m_s": {"300 K": [0.071, 0.7, 6.3, 39], "600 K": [0.066, 0.65, 5.9, 38], "900 K": [0.059, 0.58, 5.3, 37]}, "conductivity_over_relaxation_time_by_axis_1e18_per_ohm_m_s": {"a": {"300 K": [0.038, 0.38, 3.5, 28], "600 K": [0.036, 0.36, 3.4, 28], "900 K": [0.034, 0.34, 3.2, 29]}, "b": {"300 K": [0.053, 0.53, 4.9, 51], "600 K": [0.051, 0.51, 4.8, 49], "900 K": [0.049, 0.49, 4.8, 46]}, "c": {"300 K": [0.12, 1.2, 11, 39], "600 K": [0.11, 1.1, 9.4, 38], "900 K": [0.094, 0.92, 7.9, 36]}}, "undoped_seebeck_coefficient_microvolt_per_K": {"600 K": -197, "900 K": -186}, "undoped_seebeck_coefficient_with_scattering_by_density_of_states_microvolt_per_K": {"600 K": -575, "900 K": -516}, "undoped_seebeck_coefficient_by_axis_microvolt_per_K": {"a": {"600 K": -358, "900 K": -329}, "b": {"600 K": -51, "900 K": -201}, "c": {"600 K": -226, "900 K": -133}}, "undoped_conductivity_over_relaxation_time_1e18_per_ohm_m_s": {"600 K": 1.6e-05, "900 K": 0.002}, "undoped_conductivity_over_relaxation_time_by_axis_1e18_per_ohm_m_s": {"a": {"600 K": 8e-06, "900 K": 0.001}, "b": {"600 K": 1.4e-05, "900 K": 0.0017}, "c": {"600 K": 2.6e-05, "900 K": 0.0033}}, "undoped_carriers_of_each_sign_per_cm3": {"600 K": 140000000000000.0, "900 K": 2.2e+16}, "fermi_level_above_the_conduction_band_bottom_eV": {"300 K": [-0.05, 0.02, 0.17, 0.47], "600 K": [-0.16, -0.03, 0.15, 0.46], "900 K": [-0.29, -0.11, 0.11, 0.43]}, "conductivity_mass_in_electron_masses": {"300 K": [0.39, 0.4, 0.45, 0.72], "600 K": [0.43, 0.43, 0.48, 0.73], "900 K": [0.48, 0.48, 0.53, 0.76]}, "seebeck_mass_in_electron_masses": {"300 K": [0.43, 0.43, 0.43, 1.3], "600 K": [0.45, 0.45, 0.49, 1.2], "900 K": [0.52, 0.53, 0.6, 1.2]}, "highest_power_factor_over_relaxation_time_1e10_W_per_m_K2_s": {"300 K": 6.0, "600 K": 20, "900 K": 37}, "doping_at_that_power_factor_per_cm3": {"300 K": 9e+20, "600 K": 1e+21, "900 K": 1e+21}, "seebeck_coefficient_at_that_power_factor_microvolt_per_K": {"300 K": -42, "600 K": -72, "900 K": -100}, "with_a_coefficient_of_at_least_100_microvolt_per_K": {"highest_power_factor_over_relaxation_time_1e10_W_per_m_K2_s": {"300 K": 3.0, "600 K": 9.4}, "doping_at_that_power_factor_per_cm3": {"300 K": 2e+19, "600 K": 2e+20}, "seebeck_coefficient_at_that_power_factor_microvolt_per_K": {"300 K": -136, "600 K": -101}}, "gap_of_these_bands_eV": 1.27}, "ground_state": {"method": "r²SCAN+rVV10", "program": "dft", "energy_above_hull_meV_per_atom": 0, "magnetic_order": "none"}, "notes_on_the_results": {"notes": ["The bands are r²SCAN's, corrected by a fit to HSE06's own levels at 49 k-points. Near the edges the fit misses a point that is left out of it by about 2 meV, on average.", "The bands have a gap of 1.27 eV, against a gap of 0.91 eV in r²SCAN with spin–orbit coupling.", "Within 0.3 eV of their bottom, the conduction bands have minima at the zone-boundary point k = (0, 1, 0) (one valley). Here k is in the reciprocal axes of the conventional cell. Valleys with a barrier of under 15 meV between them count as one. Where two bands cross, the interpolation can make the crossing look like a valley.", "The sums count the calculated bands' states within 1.2 eV of the band edges, with BoltzTraP2's limit on the Fermi function's argument (fd._FD_XMAX) set to 60. For the second set, our script finds the mean squared velocity at each energy in bins of 0.005 meV, on up to eight randomly shifted k-meshes.", "BoltzTraP2 interpolated the bands from 125 k-points that symmetry leaves distinct, and misses further points near the edges by about 3 meV. As a check, the sums were repeated with those further points in the interpolation, with other random shifts. That changes the given tables of Seebeck coefficients and conductivities by 4% or less, with a coefficient's size taken as at least 86 μV/K and at most 500.", "The undoped values hang on the gap, and the coefficient above all on the assumption that electrons and holes have the same relaxation time. At 600 and 900 K they hold only for a perfect crystal, since a real one's defects can outnumber so few carriers. At 300 K so few carriers cross the gap that they aren't given.", "The highest power factor is sought among the dopings of 10¹⁷ to 10²¹ per cm³ that give the coefficient the carriers' own sign, and leave the Fermi level within 0.5 eV of the gap. At 600 and 900 K it is still rising at one of those limits. At 300 and 600 K its coefficient is under 100 μV/K in size, so the carriers' own conduction of heat would leave a poor thermoelectric.", "The remaining notes are on the crystal's structure and ground state.", "At its size, the gap in r²SCAN+rVV10 is typically 20 to 40% too narrow, by our tests, and can be under half the real one."]}, "run_times": {"this_property": ["r²SCAN single point, 2 runs (10 atoms): 11 s (32 k-points) and 20 s (128 k-points) on 4 vCPUs (Intel Xeon).", "r²SCAN single point with band energies (10 atoms, 75 k-points, bands at 95 k-points): 5 s on 16 vCPUs (AMD EPYC).", "r²SCAN single point with band energies (10 atoms, 75 k-points, bands at 4 k-points): 15 s on 4 vCPUs (Intel Xeon).", "r²SCAN+SOC single point with band energies, 4 runs (10 atoms, 72 k-points): from 7 s (bands at 6 k-points) to 20 s (bands at 85 k-points) on 16 vCPUs (AMD EPYC), summing to 56 s.", "Gaussian-process model of a hybrid's correction to the bands, 3 runs: 1 s each on 4 vCPUs, summing to 3 s.", "HSE06+SOC single point with band energies, 2 runs (10 atoms, 16 k-points, light settings): 58 s (bands at 19 k-points) and 3.7 min (bands at 24 k-points) on 16 vCPUs.", "BoltzTraP2, band interpolation and Boltzmann transport, 2 runs (10 atoms, 9 bands): 9 s (125 irreducible k-points) and 11 s (157 irreducible k-points) on 4 vCPUs (AMD EPYC).", "BoltzTraP2, band interpolation and search for valleys (10 atoms, 9 bands, 125 irreducible k-points): 2 s on 4 vCPUs (Intel Xeon).", "Together these used 96 vCPU-minutes."]}}